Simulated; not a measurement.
{"material": "amorphous Ta₀.₆Nb₀.₄O₁.₅₂N₀.₆₅ on GaN", "family": "amorphous insulators on GaN and silicon carbide", "design": {"channel": "GaN", "host": "Ta", "guest": "Nb", "share": 0.4, "nitrogen": 0.3}, "what": "one cell of amorphous Ta₀.₆Nb₀.₄O₁.₅₂N₀.₆₅", "formula": "Nb12Ta18N20O45", "method": "Quenched from the melt with the learned potential PET-MAD, which also gave the vibrations, and relaxed with its cell in r²SCAN (our DFT code). The gap with vibrations is from one snapshot, so its difference from the gap at rest is noisy. A gap is at Γ. It passes over one filled level for every 20 anions, and up to as many empty ones that are spread over fewer than ten atoms. The optical permittivity is from r²SCAN in VASP.", "check_against_measurements": {"summary": "Barriers for holes were compared with 18 photoemission values from three groups, mostly of simple oxides on GaN. A change of insulator within one group's values was 0.63 eV off, against 1.03 eV for predicting no change, but among the metal oxides alone it was hardly better than predicting no change. Barriers for electrons failed the same check (1.6 eV off, no better than no change), and oxynitrides, the interface's own dipole and the other properties are unchecked.", "properties": {"barrier for holes": {"bar": "missed, with an error in a change of 0.63 eV, where 0.5 was allowed and predicting no change gives 1.03", "least_change_taken_as_resolved": "0.65 eV"}}, "failed": {"barrier for electrons": "an error in a change of 1.63 eV, against a bar of 0.50 and 1.60 for predicting no change"}}, "known_limit": "Against 12 measured cases on GaN and SiC, ten of this method's conduction edges were within about 0.8 eV, as often high as low. MgO's was about 3 eV too low, and that of an oxide of Al and Ti 1.5 eV too high. So a change in the barrier for electrons between insulators was no better than predicting none.", "caveats": ["By our own rule, a cell is partly crystallised if its cations' strongest Bragg peak is over half a perfect crystal's. Glassy ones have 0.15 to 0.4 of it, and some lie between.", "The hybrid's gaps of these glasses can miss those of real films by about 2 eV either way. Silica's is 9.9 eV against a measured 8.9 (Afanas'ev and Stesmans, 2000), and MgO's barriers on GaN are 2.3 eV for holes and 0.1 for electrons, against a measured 1.2 and 2.8 (Supardan and colleagues, 2019)."], "quench_ps": 13.8, "partly_crystallised": false, "density_g_cm3": 6.208, "optical_permittivity_zz": 5.144, "gap_ev": {"r2scan": 2.748, "hse06": 3.562, "dielectric_dependent_pbe0": 3.88, "dielectric_dependent_pbe0_with_vibrations": 3.757}, "cations": {"Nb": {"anions_around": 5.5, "median_bond_angstrom": 1.998}, "Ta": {"anions_around": 5.389, "median_bond_angstrom": 1.973}}, "largest_force_left_ev_angstrom": 0.041, "structure_from_learned_potential": {"lattice_angstrom": [[11.237, 0.0, 0.0], [0.0, 11.237, 0.0], [0.0, 0.0, 11.237]], "sites_fractional": [["Nb", 0.9106, 0.2988, 0.2817], ["O", 0.1659, 0.166, 0.8281], ["Ta", 0.8526, 0.4613, 0.5256], ["Nb", 0.2449, 0.6914, 0.3387], ["O", 0.3581, 0.6855, 0.488], ["Nb", 0.5061, 0.8078, 0.4426], ["Nb", 0.3835, 0.2445, 0.0812], ["O", 0.197, 0.9581, 0.7164], ["O", 0.5739, 0.1772, 0.4959], ["O", 0.5096, 0.8011, 0.0088], ["O", 0.4159, 0.7243, 0.7307], ["N", 0.0197, 0.474, 0.5981], ["O", 0.7551, 0.175, 0.7012], ["Ta", 0.9298, 0.5605, 0.1461], ["O", 0.1587, 0.0117, 0.2435], ["Ta", 0.8043, 0.9738, 0.876], ["O", 0.15, 0.2817, 0.4216], ["Nb", 0.0464, 0.9832, 0.6467], ["O", 0.0571, 0.127, 0.5608], ["N", 0.6546, 0.0135, 0.9743], ["O", 0.0177, 0.6976, 0.8076], ["O", 0.4897, 0.0307, 0.1608], ["N", 0.0891, 0.6083, 0.0765], ["Ta", 0.7301, 0.6601, 0.3003], ["Ta", 0.7713, 0.3218, 0.8024], ["O", 0.8022, 0.283, 0.1528], ["O", 0.8695, 0.8394, 0.9234], ["Ta", 0.6958, 0.1699, 0.0777], ["N", 0.3187, 0.8994, 0.0829], ["N", 0.9501, 0.038, 0.782], ["O", 0.724, 0.8104, 0.2097], ["Ta", 0.5369, 0.8401, 0.7117], ["N", 0.8107, 0.789, 0.4271], ["N", 0.3681, 0.1629, 0.6731], ["Ta", 0.029, 0.7365, 0.9675], ["O", 0.7263, 0.0719, 0.2179], ["N", 0.8152, 0.2918, 0.436], ["N", 0.307, 0.6455, 0.1721], ["O", 0.0998, 0.1432, 0.0471], ["Ta", 0.7594, 0.9389, 0.311], ["O", 0.9277, 0.9306, 0.2698], ["O", 0.0148, 0.4089, 0.1662], ["Nb", 0.4949, 0.9644, 0.0022], ["O", 0.6305, 0.7105, 0.8089], ["O", 0.7881, 0.0337, 0.4699], ["Nb", 0.1329, 0.4374, 0.4652], ["O", 0.5666, 0.6845, 0.3367], ["O", 0.5913, 0.9292, 0.3734], ["Ta", 0.1992, 0.4987, 0.1506], ["O", 0.0843, 0.9447, 0.4571], ["N", 0.9276, 0.3087, 0.8578], ["N", 0.2994, 0.3859, 0.0681], ["Ta", 0.3042, 0.0759, 0.7945], ["N", 0.0992, 0.6768, 0.4788], ["O", 0.2804, 0.458, 0.5491], ["O", 0.4387, 0.5931, 0.9525], ["O", 0.7153, 0.9054, 0.7279], ["Ta", 0.1336, 0.1067, 0.3999], ["N", 0.1964, 0.5191, 0.3224], ["Ta", 0.3451, 0.7285, 0.0277], ["N", 0.8467, 0.6228, 0.6256], ["N", 0.4573, 0.9308, 0.5805], ["O", 0.1257, 0.7845, 0.2826], ["N", 0.9951, 0.1592, 0.2815], ["Ta", 0.3409, 0.5937, 0.6334], ["O", 0.6755, 0.4604, 0.863], ["N", 0.3035, 0.0817, 0.4187], ["Nb", 0.7375, 0.177, 0.5318], ["O", 0.5529, 0.256, 0.1107], ["N", 0.9608, 0.8316, 0.6068], ["Nb", 0.9973, 0.7988, 0.4078], ["O", 0.3589, 0.8432, 0.3284], ["Nb", 0.3318, 0.9821, 0.2238], ["Nb", 0.4261, 0.0918, 0.5324], ["O", 0.6926, 0.236, 0.9213], ["O", 0.1986, 0.6171, 0.7044], ["Ta", 0.0065, 0.1645, 0.899], ["N", 0.8835, 0.0791, 0.0108], ["O", 0.9237, 0.6701, 0.2739], ["O", 0.4421, 0.9521, 0.8255], ["O", 0.9656, 0.4427, 0.3806], ["O", 0.3135, 0.1695, 0.2036], ["O", 0.7544, 0.3915, 0.6432], ["Ta", 0.5534, 0.5694, 0.8356], ["O", 0.2099, 0.7401, 0.9353], ["O", 0.4684, 0.5016, 0.7068], ["O", 0.3811, 0.1286, 0.95], ["Ta", 0.7874, 0.7777, 0.6007], ["Ta", 0.0094, 0.0296, 0.135], ["Nb", 0.0278, 0.6451, 0.6441], ["O", 0.0485, 0.8851, 0.0554], ["O", 0.8851, 0.6396, 0.0074], ["O", 0.7573, 0.5424, 0.1831], ["N", 0.6088, 0.7561, 0.5713], ["O", 0.7476, 0.5459, 0.4265]]}, "structure_after_r2scan": {"lattice_angstrom": [[11.157, 0.418, -0.144], [0.418, 11.452, -0.294], [-0.144, -0.294, 11.271]], "sites_fractional": [["Nb", 0.8927, 0.3037, 0.2828], ["O", 0.1526, 0.1477, 0.8315], ["Ta", 0.8671, 0.4729, 0.5301], ["Nb", 0.2443, 0.6948, 0.3497], ["O", 0.3751, 0.6802, 0.4852], ["Nb", 0.5043, 0.8144, 0.441], ["Nb", 0.3716, 0.222, 0.0923], ["O", 0.1955, 0.9513, 0.7043], ["O", 0.5527, 0.1822, 0.4922], ["O", 0.5124, 0.7996, 0.0167], ["O", 0.4388, 0.7113, 0.7258], ["N", 0.0439, 0.4895, 0.588], ["O", 0.7433, 0.2068, 0.6794], ["Ta", 0.9341, 0.5574, 0.1426], ["O", 0.1503, 0.0056, 0.2542], ["Ta", 0.8044, 0.9708, 0.8764], ["O", 0.1581, 0.2782, 0.4217], ["Nb", 0.041, 0.9926, 0.6461], ["O", 0.0545, 0.1356, 0.5674], ["N", 0.6467, 0.0081, 0.9668], ["O", 0.0295, 0.6843, 0.8082], ["O", 0.4775, 0.0318, 0.1628], ["N", 0.0934, 0.5877, 0.0723], ["Ta", 0.7361, 0.6664, 0.3006], ["Ta", 0.7729, 0.3299, 0.8067], ["O", 0.7741, 0.2816, 0.1615], ["O", 0.8797, 0.8361, 0.9116], ["Ta", 0.6948, 0.1694, 0.0648], ["N", 0.3133, 0.8963, 0.094], ["N", 0.9355, 0.0408, 0.7811], ["O", 0.7182, 0.8099, 0.2082], ["Ta", 0.5474, 0.8332, 0.7122], ["N", 0.8132, 0.8012, 0.4223], ["N", 0.3581, 0.1569, 0.6836], ["Ta", 0.0301, 0.7256, 0.9707], ["O", 0.7148, 0.0666, 0.2047], ["N", 0.7973, 0.3104, 0.4378], ["N", 0.3274, 0.6456, 0.178], ["O", 0.0927, 0.1221, 0.0546], ["Ta", 0.7458, 0.9448, 0.3039], ["O", 0.9182, 0.9285, 0.2677], ["O", 0.9709, 0.3958, 0.1606], ["Nb", 0.4944, 0.9598, 0.0059], ["O", 0.6431, 0.7176, 0.8169], ["O", 0.7797, 0.046, 0.4578], ["Nb", 0.1449, 0.4371, 0.4506], ["O", 0.5699, 0.6928, 0.3311], ["O", 0.5795, 0.9335, 0.3725], ["Ta", 0.2316, 0.5121, 0.1465], ["O", 0.0624, 0.9547, 0.4569], ["N", 0.9244, 0.3026, 0.8778], ["N", 0.2998, 0.3684, 0.0717], ["Ta", 0.3006, 0.0619, 0.7919], ["N", 0.1176, 0.6938, 0.4779], ["O", 0.2984, 0.4561, 0.5308], ["O", 0.444, 0.5983, 0.9463], ["O", 0.7145, 0.9071, 0.7247], ["Ta", 0.1224, 0.112, 0.4073], ["N", 0.1961, 0.5215, 0.3124], ["Ta", 0.3523, 0.7302, 0.0377], ["N", 0.865, 0.637, 0.6179], ["N", 0.457, 0.9306, 0.5869], ["O", 0.1236, 0.7856, 0.2807], ["N", 0.9824, 0.1604, 0.2867], ["Ta", 0.3604, 0.5847, 0.6199], ["O", 0.6781, 0.4681, 0.8697], ["N", 0.2954, 0.0718, 0.428], ["Nb", 0.7204, 0.1923, 0.5153], ["O", 0.5412, 0.2391, 0.103], ["N", 0.9663, 0.8388, 0.6086], ["Nb", 0.9957, 0.8082, 0.4023], ["O", 0.3508, 0.8419, 0.3397], ["Nb", 0.3277, 0.9833, 0.234], ["Nb", 0.422, 0.0893, 0.5403], ["O", 0.6935, 0.2308, 0.911], ["O", 0.2209, 0.6224, 0.6958], ["Ta", 0.9999, 0.1545, 0.9083], ["N", 0.875, 0.073, 0.014], ["O", 0.9314, 0.6642, 0.2785], ["O", 0.4352, 0.9367, 0.8288], ["O", 0.9696, 0.4307, 0.384], ["O", 0.2929, 0.1623, 0.2134], ["O", 0.8049, 0.4168, 0.6672], ["Ta", 0.558, 0.5847, 0.8297], ["O", 0.2119, 0.7297, 0.9489], ["O", 0.4906, 0.4957, 0.6977], ["O", 0.366, 0.1102, 0.955], ["Ta", 0.796, 0.7884, 0.5934], ["Ta", 0.0044, 0.0216, 0.1438], ["Nb", 0.0456, 0.6571, 0.6411], ["O", 0.0424, 0.874, 0.0636], ["O", 0.8883, 0.6454, 0.0088], ["O", 0.7596, 0.554, 0.1759], ["N", 0.618, 0.7566, 0.5682], ["O", 0.7594, 0.5581, 0.4259]]}, "run_times": ["r²SCAN and HSE06 on the channel's crystal in our DFT code (4 atoms): 11 s on 16 vCPUs (Intel Xeon).", "melt, quench and vibrations of the glass with PET-MAD, 6 runs (95 atoms): 1,783 to 2,959 s each on 4 vCPUs (AMD EPYC).", "r²SCAN relaxation of the glass in our DFT code, 6 runs (95 atoms): 259 to 1,347 s each on 16 vCPUs (Intel Xeon).", "levels of the glass in our DFT code, once with HSE06 and twice with dielectric-dependent PBE0, 6 runs (95 atoms): 275 to 413 s each on 16 vCPUs (Intel Xeon).", "melt and quench of the insulator on the channel with PET-MAD, 10 runs (287 atoms): 957 to 2,280 s each on 16 vCPUs (AMD EPYC, Intel Xeon).", "r²SCAN relaxation of the stack in our DFT code, 10 runs (377 atoms): 342 to 1,362 s each on 16 vCPUs (Intel Xeon)."]}